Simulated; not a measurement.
{"formula": "Sr2CuGa7", "space_group": "P-4m2", "property": "electric field gradients and quadrupole couplings", "method": {"name": "r²SCAN", "program": "dft", "known_error": "In our tests on 74 crystals, 83 quadrupole couplings of various elements lay typically 10% from the measured ones, and within 25% four times in five, though small ones can be far off."}, "notes": ["The gradients are for atoms at rest. Vzz is the tensor's principal value of largest size. A coupling is the size of eQVzz/h, for the isotope's tabulated quadrupole moment Q (Stone, IAEA, INDC(NDS)-0833, 2021). A site's number counts its element's sites in the structure's order."], "caution": "Some of these results are doubtful; see the notes after them.", "structure": {"cell": {"a": 4.325, "c": 10.802}, "sites": [["Sr", "2g", 0, 0.5, 0.246], ["Cu", "1a", 0, 0, 0], ["Ga", "1b", 0.5, 0.5, 0], ["Ga", "1c", 0.5, 0.5, 0.5], ["Ga", "1d", 0, 0, 0.5], ["Ga", "2g", 0, 0.5, 0.6376], ["Ga", "2g", 0, 0.5, 0.8743]], "relaxed_in": "r²SCAN", "starting_structure": "a calculated one from the Alexandria database"}, "values": {"sites": {"Sr": {"Vzz_1e21_V_per_m2": -2.11, "asymmetry": 0.82, "isotope": "87Sr", "quadrupole_coupling_size_MHz": 15.6, "highest_NQR_line_MHz": 2.45}, "Cu": {"Vzz_1e21_V_per_m2": -2.14, "asymmetry": 0.0, "Vzz_axis": "along c", "isotope": "63Cu", "quadrupole_coupling_size_MHz": 11.4, "highest_NQR_line_MHz": 5.69}, "Ga1": {"Vzz_1e21_V_per_m2": -4.57, "asymmetry": 0.0, "isotope": "69Ga", "quadrupole_coupling_size_MHz": 18.9, "highest_NQR_line_MHz": 9.44}, "Ga2": {"Vzz_1e21_V_per_m2": -6.0, "asymmetry": 0.0, "isotope": "69Ga", "quadrupole_coupling_size_MHz": 24.8, "highest_NQR_line_MHz": 12.4}, "Ga3": {"Vzz_1e21_V_per_m2": -6.16, "asymmetry": 0.0, "isotope": "69Ga", "quadrupole_coupling_size_MHz": 25.5, "highest_NQR_line_MHz": 12.7}, "Ga4": {"Vzz_1e21_V_per_m2": -2.04, "asymmetry": 0.23, "isotope": "69Ga", "quadrupole_coupling_size_MHz": 8.45, "highest_NQR_line_MHz": 4.26}, "Ga5": {"Vzz_1e21_V_per_m2": -1.09, "asymmetry": 0.52, "isotope": "69Ga", "quadrupole_coupling_size_MHz": 4.51, "highest_NQR_line_MHz": 2.35}}}, "ground_state": {"method": "r²SCAN", "program": "dft", "energy_above_hull_meV_per_atom": 9, "magnetic_order": "none"}, "notes_on_the_results": {"notes": ["By Löwdin's projections, Cu's d orbitals hold 9.72 electrons, and dxy + dx²−y² − (dxz + dyz)/2 − dz² is +0.01, with z along the axis of Vzz. These counts move charge from anions to cations, so they compare only between sites with like neighbours, and to about 0.03 electron. A positive imbalance makes Vzz more positive, but uneven p orbitals, which aren't counted, often outweigh it.", "At Sr, Ga1, Ga2, Ga3, Ga4 and Ga5, a coarser mesh of k-points may change the gradient by up to a quarter, or by 0.04 × 10²¹ V/m² where it is small.", "Where the asymmetry is near 1, Vzz's sign and axis say little."]}, "run_times": {"this_property": ["r²SCAN single point with electric field gradients, 2 runs (10 atoms): 13 s (968 k-points) and 25 s (1,960 k-points) on 16 vCPUs (AMD EPYC).", "r²SCAN single point (10 atoms, 432 k-points): 39 s on 4 vCPUs (AMD EPYC).", "Together these used 13 vCPU-minutes."]}}